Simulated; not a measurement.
{"formula": "V6FeAl", "space_group": "Pm-3", "property": "magnetic moments under pressure", "method": {"name": "r²SCAN, from cells of slightly less and more volume with the shape and atoms relaxed, at 0 K", "program": "dft", "known_error": "In our tests of r²SCAN on three strongly magnetic metals, the net moment's fall with pressure was within 12% of the measured one in two of them, but three times too small in YFe₂, and in 29 crystals whose d ln m/d ln V was 1 or more, another meta-GGA found no magnetic order in half, and typically differed by a factor of two in the rest."}, "notes": ["The remaining notes are on the crystal's structure and ground state.", "r²SCAN puts the magnetic metals Cr, Fe and Co too low in energy beside many of their compounds, so one that has been made can seem unstable, most of all where that element is among its competing phases.", "r²SCAN can give a metal moments that are too large, or that the real one lacks, and can choose the wrong order."], "values": {"log_moment_slope_with_log_volume": 4.59, "hydrostatic_bulk_modulus_GPa": 170}, "structure": {"cell": {"a": 4.71}, "sites": [["V", "6f", 0.2426, 0, 0.5], ["Fe", "1a", 0, 0, 0], ["Al", "1b", 0.5, 0.5, 0.5]], "relaxed_in": "r²SCAN", "starting_structure": "a calculated one from the Open Quantum Materials Database"}, "ground_state": {"method": "r²SCAN", "program": "dft", "energy_above_hull_meV_per_atom": 49, "magnetic_order": "ferrimagnetic"}, "notes_on_the_results": {"notes": ["With 2% less and more volume (steps of 0.02 in ln V), and the shape and atoms relaxed, in the same magnetic order, the pressure changes by +3.51 and −3.29 GPa, which is a bulk modulus of 170 GPa.", "The integral of the spin density's size, which is 0.54 μB per atom, changes by −9.95% when squeezed and by +8.41% when stretched, so d ln m/d ln V is 4.59. The net moment changes by −0.073 and +0.066 μB per formula unit."]}, "run_times": {"this_property": ["r²SCAN relaxation in a fixed cell, 3 runs (8 atoms, 864 k-points, spin-polarised): from 9 s (1 step) to 15 s (3 steps) on 16 vCPUs (AMD EPYC), summing to 37 s."]}}